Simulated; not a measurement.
{"formula": "C14H24O2", "space_group": "P2_1", "property": "effective masses", "method": {"name": "r²SCAN+rVV10 without spin–orbit coupling or phonons, as the bare bands' conductivity masses, averaged over each edge's carriers at 300 K", "program": "The DFT code and BoltzTraP2 26.3.1"}, "notes": ["A carrier's mass is the harmonic mean over directions.", "The distance to the next band is the least at one k-point, among the states within 0.1 eV of the edge.", "A density-of-states mass gives the effective density of states at 300 K, and can lie under the conductivity mass where a band isn't parabolic.", "Values are capped at 50 mₑ. A heavier mass is only rough, and the interpolation's noise can make it far too light.", "Coordinates of k are in the reciprocal axes of the conventional cell.", "The remaining notes are on the crystal's structure and ground state.", "In a crystal of molecules, the gap in r²SCAN+rVV10 was typically 35 to 45% narrower than by G₀W₀ in our tests."], "caution": "Some of these results are doubtful; see the notes after them.", "structure": {"cell": {"a": 6.375, "b": 9.181, "c": 10.154, "beta": 97.7}, "sites": [["C", "2a", 0.0507, 0, 0.0946], ["C", "2a", 0.1197, 0.9483, 0.2335], ["C", "2a", 0.1825, 0.7548, 0.6126], ["C", "2a", 0.1869, 0.108, 0.6439], ["C", "2a", 0.1838, 0.899, 0.8908], ["C", "2a", 0.2186, 0.0107, 0.0041], ["C", "2a", 0.2241, 0.1648, 0.9466], ["C", "2a", 0.3654, 0.9111, 0.8072], ["C", "2a", 0.3785, 0.0649, 0.7445], ["C", "2a", 0.3804, 0.781, 0.712], ["C", "2a", 0.3997, 0.1764, 0.8592], ["C", "2a", 0.4061, 0.4481, 0.4223], ["C", "2a", 0.4198, 0.5711, 0.3227], ["C", "2a", 0.4218, 0.3008, 0.3561], ["H", "2a", -0.0119, 0.9454, 0.2917], ["H", "2a", 0.0295, 0.9188, 0.8319], ["H", "2a", 0.0362, 0.087, 0.6801], ["H", "2a", 0.0412, 0.7483, 0.6625], ["H", "2a", 0.0692, 0.1885, 0.8903], ["H", "2a", 0.1556, 0.8393, 0.5368], ["H", "2a", 0.1905, 0.84, 0.2299], ["H", "2a", 0.1943, 0.2249, 0.6239], ["H", "2a", 0.179, 0.7894, 0.9324], ["H", "2a", 0.183, 0.0526, 0.5488], ["H", "2a", 0.1999, 0.6512, 0.5627], ["H", "2a", 0.2473, 0.0193, 0.279], ["H", "2a", 0.2506, 0.2443, 0.0272], ["H", "2a", 0.2557, 0.4541, 0.4629], ["H", "2a", 0.2837, 0.5629, 0.2442], ["H", "2a", 0.2866, 0.2883, 0.2778], ["H", "2a", 0.304, 0.6187, 0.8296], ["H", "2a", 0.3718, 0.9885, 0.0628], ["H", "2a", 0.4027, 0.2868, 0.8178], ["H", "2a", 0.4091, 0.6776, 0.3701], ["H", "2a", 0.4128, 0.2116, 0.4265], ["H", "2a", 0.4482, 0.6589, 0.0786], ["H", "2a", 0.4704, 0.9595, 0.4921], ["H", "2a", 0.5117, 0.9019, 0.8778], ["O", "2a", 0.1328, 0.5347, 0.9437], ["O", "2a", 0.4253, 0.6504, 0.7881]], "relaxed_in": "r²SCAN+rVV10", "starting_structure": "a measured one from the Crystallography Open Database"}, "values": {"electron_mass_mₑ": 40, "electron_masses_by_direction_mₑ": {"at 3° from the normal to the bc plane": 28, "along b": 40, "at 3° from c": "over 50"}, "electron_density_of_states_mass_mₑ": 16, "effective_density_of_conduction_states_at_300_K_per_cm3": 1.6e+21, "conduction_bottom_at": "zone-boundary point k = (0.5, 0, −0.5)", "distance_to_the_next_conduction_band_eV": 0.0, "hole_mass_mₑ": 13, "hole_masses_by_direction_mₑ": {"along b": 11, "at 14° from c": 12, "at 14° from the normal to the bc plane": 18}, "hole_density_of_states_mass_mₑ": 12, "effective_density_of_valence_states_at_300_K_per_cm3": 1.1e+21, "valence_top_at": "near k = (0.3, 0, 0)", "distance_to_the_next_valence_band_eV": 0.0}, "ground_state": {"method": "r²SCAN+rVV10", "program": "dft", "energy_above_hull_meV_per_atom": 81, "magnetic_order": "none"}, "notes_on_the_results": {"notes": ["Electrons, whose edge lies at the zone-boundary point k = (0.5, 0, −0.5): 27.8 mₑ at 3° from the normal to the bc plane, 39.8 along b and 69 at 3° from c, with a harmonic mean of 39.7. Their density-of-states mass, with all bands and valleys, is 16.1 mₑ. At the edge's own wavevector, the next band lies 0.07 eV higher. Among the states within 0.1 eV of the edge, that vertical distance falls to zero.", "HSE06 puts the valence top at zone-boundary point k = (0.5, 0, 0), so the holes' masses may differ from these.", "The remaining notes are on the crystal's structure and ground state.", "Its volume ends 6% smaller than in the measured structure from which it began. The calculation leaves out thermal and zero-point expansion."], "on_the_method": {"known_error": "We have no test on crystals of molecules or on bands as narrow as its electrons' and holes', whose masses depend strongly on the functional, and whose real carriers often hop as small polarons."}}, "run_times": {"this_property": ["r²SCAN+rVV10 single point with band energies, 6 runs (80 atoms, 16 k-points): from 15 s (bands at 2 k-points) to 4.3 min (bands at 320 k-points) on 16 vCPUs (Intel Xeon), summing to 11 min.", "BoltzTraP2, band interpolation and Boltzmann transport (80 atoms, 6 bands, 237 irreducible k-points): 3 s on 4 vCPUs (AMD EPYC).", "Together these used 2.9 vCPU-hours."]}}